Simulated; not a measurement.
{"formula": "SrAu2Bi", "space_group": "Fm-3m", "property": "relaxed structure and formation energy", "method": {"name": "r²SCAN+rVV10", "program": "dft"}, "notes": ["A learned potential took the relaxation's first steps, and DFT finished it. No distortion of lower symmetry was looked for, except any that an order of spins or orbitals brings, so the crystal may be unstable against one.", "The values with spin–orbit coupling rest on a further run, with no atom moved. All the others leave it out. In our tests on four compounds of Pb, formation energies lay 0.12 eV per atom below measured enthalpies on average without the coupling, and 0.03 below with it.", "The hull is built from a list of measured and predicted phases of these elements, in the same method. Most of those were relaxed by a learned potential and then loosely by DFT, which in a few left the potential's cell as it was.", "In our tests the cohesive energies of 22 transition metals missed by 0.4 eV per atom on average, and a compound carries its elements' errors in proportion.", "Without spin–orbit coupling, which lowers free atoms of Tl, Pb, Bi and Po, the cohesive energy is too high.", "The states at the Fermi level are averaged over about 0.1 eV.", "The formation energy is relative to fcc Sr (ferromagnetic in r²SCAN+rVV10, unlike the real metal; the moments lower that metal by about 8 meV per Sr atom), fcc Au and rhombohedral Bi.", "Our list of phases has no other structure of this formula, so none was compared."], "values": {"formation_energy_eV_per_atom": -0.504, "energy_above_hull_meV_per_atom": 133, "cohesive_energy_eV_per_atom": 3.53, "band_gap_eV": 0.0, "states_at_fermi_level_per_eV_per_atom": 0.51, "unenhanced_sommerfeld_coefficient_mJ_per_K2_per_mol_of_atoms": 1.21, "density_g_per_cm3": 11.76, "volume_Å3_per_atom": 24.37, "magnetic_order": "none", "formation_energy_with_spin_orbit_eV_per_atom": -0.471, "band_gap_with_spin_orbit_eV": 0.0, "states_at_fermi_level_with_spin_orbit_per_eV_per_atom": 0.56, "dimensions_of_bonding": 3, "is_polar": false, "nearest_neighbours_Å": {"Au–Bi": 3.16, "Sr–Au": 3.16}, "neighbours": {"Sr": "8 Au at 3.16 Å and 6 Bi at 3.65 Å", "Au": "4 Sr at 3.16 Å and 4 Bi at 3.16 Å", "Bi": "8 Au at 3.16 Å and 6 Sr at 3.65 Å"}, "shortest_distances_of_other_pairs_Å": {"Au–Au": 3.65}, "lowest_mixture_of_other_formulas": [{"formula": "SrAuBi", "space_group": "P6_3/mmc", "share_of_atoms": 0.562, "formation_energy_eV_per_atom": -0.83}, {"formula": "SrAu5", "space_group": "P6/mmm", "share_of_atoms": 0.375, "formation_energy_eV_per_atom": -0.455, "structure_is_from": "the Materials Project"}, {"formula": "Bi", "share_of_atoms": 0.062}], "energy_above_that_mixture_meV_per_atom": 133}, "structure": {"cell": {"a": 7.306}, "sites": [["Sr", "4a", 0, 0, 0], ["Au", "8c", 0.25, 0.25, 0.25], ["Bi", "4b", 0.5, 0.5, 0.5]], "relaxed_in": "r²SCAN+rVV10", "before_relaxation": {"source": "a calculated one from the Alexandria database", "space_group": "Fm-3m", "cell": {"a": 7.424}, "sites": [["Sr", "4a", 0, 0, 0], ["Au", "8c", 0.25, 0.25, 0.25], ["Bi", "4b", 0.5, 0.5, 0.5]]}}, "notes_on_the_results": {"notes": ["No lower state came from starting with parallel or opposed spins."], "on_the_method": {"known_error": "On compounds with a large volume per atom in our tests, it missed measured formation enthalpies by 0.06 eV per atom and volumes by 1.7% on average. Its competing phases and elements may have used any of our builds. Put on one zero, their energies agreed within 0.13 meV per atom in nine of ten, but about one magnetic run in fifty ended in another state."}}, "run_times": {"relaxation_and_ground_state": ["The learned potential PET-MAD, first guess at the structure, which DFT may not use (4 atoms): 9 s on 4 vCPUs (AMD EPYC).", "r²SCAN+rVV10 single point, 9 runs: from 6 s (4 atoms, 7×7×7 k-mesh, light settings) to 18 s (8 atoms, 256 k-points, spin-polarised, light settings) on 4 vCPUs (AMD EPYC), summing to 78 s.", "r²SCAN+rVV10 relaxation (4 atoms, 7×7×7 k-mesh, 5 steps): 8 s on 4 vCPUs (AMD EPYC).", "r²SCAN+rVV10 relaxation (4 atoms, 13×13×13 k-mesh, 4 steps): 6 s on 16 vCPUs (AMD EPYC).", "r²SCAN+rVV10 single point with band energies (4 atoms, 8×8×8 k-mesh, bands at 96 k-points): 9 s on 4 vCPUs (AMD EPYC).", "r²SCAN+rVV10 single point with density of states (4 atoms, 11×11×11 k-mesh): 14 s on 4 vCPUs (AMD EPYC).", "r²SCAN+rVV10+SOC single point with density of states (4 atoms, 11×11×11 k-mesh): 9 s on 16 vCPUs (AMD EPYC).", "Together these used 12 vCPU-minutes."]}}